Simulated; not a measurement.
{"film": "amorphous In–Ga–Zn oxide (In:Ga:Zn = 1:3:6)", "defect": "an oxygen vacancy", "method": "Plane-wave PAW DFT in VASP 6.6.1, with the potentials In_d, Ga_d_GW, Zn, O and H, at 450 eV, in a periodic amorphous cell of about 72 metal atoms, made self-consistent at the one k-point (¼, ¼, ¼). Each run begins with a rough one in PBEsol, which in a charged cell gives a BRMIX warning, as it starts from neutral atoms. Every run is a single point at a structure that r²SCAN relaxed in our DFT code, in a cell that a learned potential had quenched. A defect's structure is a minimum from a search about one site. It needn't be the lowest there, nor its charge the stable one. The cell has one defect for about 100 O, and a uniform background cancels any charge. Its O are matched to the perfect film's by the least movement, which also names any vacant site, and a distance from the defect is from the nearest of that site and its H. The O K edge is the absorption of X-rays by one O's 1s electron, in the dipole approximation, as the mean of three polarisations. The cell is made self-consistent, without spin, with a whole 1s electron or half of one taken from that O and from the cell, in the meta-GGA r²SCAN or LAK. With that density held, the empty levels are found at four special k-points. A line's energy is its level, plus the cost in total energy of the whole hole in the same functional, plus one constant for each method, which puts crystalline ZnO's highest peak at 537.6 eV, the median of seven published spectra, which span 1.1 eV. Lines are Gaussians, 1 eV wide at half height, and there are no vibrations or excitations of a second electron. Everything is for 528 to 548 eV. The edge is where the cross-section first reaches 0.25 Mb, the mean energy is weighted by it, and a peak is a maximum that stands out by 3% of the highest. An initial-state shift is the depth of r²SCAN's 1s level with no hole, less the mean in the perfect cell. For that, the levels of the half of the atoms that lie furthest from the defect are aligned with the perfect cell's. The O is the hydroxyl's, or at a vacancy the one within 4 Å whose level the vacancy changes most, up or down. It's compared with the O at the same site of the perfect film. A film's spectrum would be the mean over all its O. In, Ga and Zn count as bonded to O within 2.65, 2.35 and 2.5 Å, and to H within 2.45, 2.2 and 2.25, and H to O within 1.3.", "film's_making": "The film is modelled by 8 cubic, periodic and stoichiometric cells of 154 atoms, with no surface and no hydrogen of their own. A learned potential cooled each from a melt, at 10 K/ps from 1,900 to 700 K, at no pressure. r²SCAN relaxed the cells to zero pressure, though a cube keeps a shear stress of about 1 GPa, and aged them: it put a vacancy (neutral, and +2) or a proton at each O, or a hydride beside each metal atom, relaxed, undid that and relaxed again, and kept any form that was over 0.04 eV lower with no O–O or metal–metal bond. A wider search can still find lower ones. A sputtered or ALD film isn't made so, and its structure may differ.", "known_errors": "At three sites in r²SCAN with a whole hole, a 3×3×3 mesh in place of the four k-points changed the cross-section by 1% on average, and moved the edge and peaks by at most 0.1 eV, though a faint peak can come or go. No larger cell was tried, and no second code has repeated a spectrum.", "lab_check": "Six measured peaks of crystalline β-Ga₂O₃, In₂O₃ and Mg(OH)₂ were compared with our nearest ones. On the scale that we had fixed beforehand, from the highest peaks of ZnO and MgO, r²SCAN's with a whole hole were 1.0 eV off on average, or 30% of the peaks' spacing, which misses our bar of 15%. That matched different peaks of MgO, so after seeing the spectra we set the scale here on ZnO alone. On it the miss is 0.5 eV (15%) with a whole hole in either functional, which is no fresh test. Half a hole does as well on the oxides, but gives no separate first peak in the hydroxide. The heights weren't checked, and we found no measured spectrum of a film like these or of a defect.", "series": "O K edges: oxygen vacancies in amorphous In–Ga–Zn oxide (In:Ga:Zn = 1:3:6)", "cell": {"name": "cell 8, site 132", "atoms_with_no_defect": "In7 Ga21 Zn42 O84", "side_Å": 12.48, "film's_density_g/cm³": 5.44}, "charge": "0", "metals_about_the_vacant_site_in_the_perfect_film": "GaZn3", "atoms_within_4_Å_of_the_defect_or_described_below,_by_their_numbers_in_this_cell,_xyz_in_Å": "the vacant site: 0.00 0.00 0.00; Ga 14: 1.06 -0.49 1.14; Zn 29: 0.16 1.67 -0.03; Zn 39: -1.70 -0.21 0.50; O 97: -1.53 -2.11 -0.20; Zn 36: -0.88 -1.62 -2.00; O 139: 2.55 -0.98 0.12; O 115: -0.87 2.03 -1.68; O 136: 0.42 -2.01 2.00; Zn 48: 2.31 -0.74 -1.74; O 124: -1.99 -0.07 2.37; O 135: -0.25 2.64 1.72; O 107: 1.80 0.40 2.61; O 99: 1.85 0.93 -2.57; O 83: -3.23 0.27 -0.75; O 127: 0.99 -2.00 -2.55; O 117: -1.12 -0.18 -3.24; O 75: 2.02 2.78 -0.24; Zn 32: -2.44 1.04 -2.33; Ga 15: 0.85 1.94 3.00; Zn 63: 0.17 1.43 -3.43; In 2: -0.43 -3.60 0.93", "O": "atom 97", "is": "the most changed O within 4 Å", "neighbours_(and_how_many_O_each_metal_has)": "Ga at 1.90 Å (4 O), Zn at 1.97 Å (4 O), Zn at 2.03 Å (3 O), In at 2.17 Å (5 O)", "from_the_defect_Å": 2.61, "in_the_perfect_film": "Ga at 1.87 Å (4 O), Zn at 2.01 Å (4 O), Zn at 2.06 Å (4 O), In at 2.15 Å (5 O)", "moved_from_there_Å": 0.09, "initial-state_shift_in_r²SCAN_eV": 0.91, "of_which_the_change_from_the_perfect_film_eV": 0.22, "absorption_in_the_perfect_film": {"cross-section_in_Mb_at_every_0.5_eV_from_528_eV": {"r²SCAN, whole hole": "0.00 0.00 0.00 0.00 0.00 0.00 0.00 0.02 0.07 0.18 0.41 0.79 1.12 1.27 1.25 1.14 0.97 0.80 0.72 0.66 0.63 0.63 0.66 0.68 0.57 0.45 0.40 0.43 0.45 0.42 0.36 0.34 0.36 0.41 0.43 0.44 0.43 0.40 0.40 0.39 0.37", "r²SCAN, half a hole": "0.00 0.00 0.00 0.00 0.00 0.00 0.01 0.05 0.11 0.22 0.38 0.62 0.88 1.10 1.35 1.38 1.18 1.03 0.92 0.81 0.76 0.77 0.87 0.88 0.72 0.56 0.55 0.58 0.57 0.50 0.44 0.43 0.46 0.47 0.50 0.50 0.48 0.48 0.47 0.45 0.44", "LAK, whole hole": "0.00 0.00 0.00 0.00 0.00 0.00 0.00 0.02 0.08 0.21 0.46 0.83 1.14 1.25 1.21 1.08 0.91 0.75 0.67 0.62 0.60 0.60 0.64 0.66 0.56 0.43 0.39 0.41 0.44 0.41 0.35 0.32 0.35 0.40 0.43 0.43 0.42 0.40 0.39 0.38 0.36"}, "peaks_in_eV_(and_Mb)": {"r²SCAN, whole hole": "534.6 (1.28), 539.3 (0.68), 541.9 (0.45), 545.4 (0.44)", "r²SCAN, half a hole": "535.3 (1.41), 539.3 (0.90), 545.3 (0.50)", "LAK, whole hole": "534.5 (1.26), 539.4 (0.66), 542.0 (0.44), 545.3 (0.43)"}, "edge_eV": {"r²SCAN, whole hole": 532.68, "r²SCAN, half a hole": 532.63, "LAK, whole hole": 532.61}, "mean_energy_eV": {"r²SCAN, whole hole": 538.78, "r²SCAN, half a hole": 539.06, "LAK, whole hole": 538.74}}, "absorption_with_the_defect": {"cross-section_in_Mb_at_every_0.5_eV_from_528_eV": {"r²SCAN, whole hole": "0.00 0.00 0.00 0.00 0.00 0.00 0.00 0.02 0.09 0.23 0.47 0.88 1.32 1.37 1.13 0.97 0.77 0.63 0.64 0.65 0.67 0.71 0.69 0.71 0.63 0.49 0.41 0.38 0.37 0.38 0.38 0.38 0.42 0.42 0.39 0.39 0.41 0.40 0.41 0.42 0.39", "r²SCAN, half a hole": "0.00 0.00 0.00 0.00 0.00 0.00 0.02 0.06 0.14 0.27 0.47 0.74 1.06 1.26 1.39 1.25 0.95 0.84 0.78 0.74 0.79 0.81 0.90 0.93 0.77 0.63 0.54 0.50 0.49 0.47 0.46 0.49 0.50 0.46 0.46 0.47 0.46 0.47 0.48 0.45 0.45", "LAK, whole hole": "0.00 0.00 0.00 0.00 0.00 0.00 0.00 0.03 0.11 0.25 0.52 0.95 1.35 1.31 1.06 0.89 0.71 0.60 0.61 0.62 0.63 0.66 0.66 0.69 0.61 0.47 0.40 0.37 0.36 0.36 0.36 0.36 0.40 0.42 0.39 0.39 0.40 0.40 0.41 0.41 0.38"}, "peaks_in_eV_(and_Mb)": {"r²SCAN, whole hole": "534.3 (1.41), 539.5 (0.71)", "r²SCAN, half a hole": "535.0 (1.39), 539.3 (0.94), 543.8 (0.50)", "LAK, whole hole": "534.2 (1.39), 539.5 (0.69)"}, "edge_eV": {"r²SCAN, whole hole": 532.56, "r²SCAN, half a hole": 532.43, "LAK, whole hole": 532.51}, "mean_energy_eV": {"r²SCAN, whole hole": 538.75, "r²SCAN, half a hole": 538.95, "LAK, whole hole": 538.72}}, "change_from_the_perfect_film_eV": {"edge": {"r²SCAN, whole hole": -0.11, "r²SCAN, half a hole": -0.2, "LAK, whole hole": -0.1}, "mean energy": {"r²SCAN, whole hole": -0.03, "r²SCAN, half a hole": -0.11, "LAK, whole hole": -0.02}}, "run_times": ["r²SCAN ground state, with core levels and field gradients, in VASP, 2 runs (153 to 154 atoms): 494 to 713 s each on 16 vCPUs (AMD EPYC).", "r²SCAN single point with a core hole, and its absorption at that density, in VASP, 2 runs (153 to 154 atoms): 1,076 to 1,250 s each on 16 vCPUs (AMD EPYC).", "r²SCAN single point with half a core hole, and its absorption at that density, in VASP, 2 runs (153 to 154 atoms): 1,609 to 1,877 s each on 16 vCPUs (AMD EPYC).", "LAK single point with a core hole, and its absorption at that density, in VASP, 2 runs (153 to 154 atoms): 1,265 to 2,655 s each on 16 vCPUs (AMD EPYC, Intel Xeon).", "LAK ground state, with core levels and field gradients, in VASP, 2 runs (153 to 154 atoms): 650 to 692 s each on 16 vCPUs (AMD EPYC, Intel Xeon)."]}